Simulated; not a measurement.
{"formula": "BaIrO3", "space_group": "P6_3/mmc", "property": "relaxed structure and formation energy", "method": {"name": "r²SCAN", "program": "our DFT code", "known_error": "On oxides and halides in our tests, it missed measured formation enthalpies by 0.07 eV per atom and volumes by 1% on average. Its competing phases and elements may have used any of our builds. Put on one zero, their energies agreed within 0.13 meV per atom in nine of ten, but about one magnetic run in fifty ended in another state."}, "notes": ["A learned potential took the relaxation's first steps, and DFT finished it. No distortion of lower symmetry was looked for, except any that an order of spins or orbitals brings, so the crystal may be unstable against one.", "The values with spin–orbit coupling rest on a further run, with no atom moved. All the others leave it out. In our tests on six compounds, our DFT code and VASP differed by 0.01 eV per atom on average in the coupling's effect on the formation energy.", "The hull is built from a list of measured and predicted phases of these elements, in the same method. Most of those were relaxed by a learned potential and then loosely by DFT, which in a few left the potential's cell as it was.", "In our tests the cohesive energies of 22 transition metals missed by 0.4 eV per atom on average, and a compound carries its elements' errors in proportion.", "The states at the Fermi level are averaged over about 0.1 eV.", "The formation energy is relative to bcc Ba, fcc Ir and O₂ molecules."], "caution": "Some of these results are doubtful; see the notes after them.", "structure": {"cell": {"a": 5.766, "c": 5.075}, "sites": [["Ba", "2c", "1/3", "2/3", 0.25], ["Ir", "2a", 0, 0, 0], ["O", "6h", 0.8419, 0.6838, 0.25]], "relaxed_in": "r²SCAN", "before_relaxation": {"source": "a calculated one from the Open Quantum Materials Database", "space_group": "P6_3/mmc", "cell": {"a": 5.748, "c": 5.135}, "sites": [["Ba", "2c", "1/3", "2/3", 0.25], ["Ir", "2a", 0, 0, 0], ["O", "6h", 0.8402, 0.6804, 0.25]]}}, "values": {"formation_energy_eV_per_atom": -1.815, "energy_above_hull_meV_per_atom": 11, "cohesive_energy_eV_per_atom": 5.35, "band_gap_eV": 0.0, "states_at_fermi_level_per_eV_per_atom": 0.47, "unenhanced_sommerfeld_coefficient_mJ_per_K2_per_mol_of_atoms": 1.12, "density_g_per_cm3": 8.58, "volume_Å3_per_atom": 14.61, "magnetic_order": "none", "formation_energy_with_spin_orbit_eV_per_atom": -1.834, "band_gap_with_spin_orbit_eV": 0.0, "states_at_fermi_level_with_spin_orbit_per_eV_per_atom": 0.46, "dimensions_of_bonding": 3, "is_polar": false, "nearest_neighbours_Å": {"Ir–O": 2.03, "Ba–O": 2.88}, "neighbours": {"Ba": "12 O (6 at 2.88 and 6 at 3.08 Å) [BaO₁₂ anticuboctahedron]", "Ir": "6 O at 2.03 Å and 2 Ir at 2.54 Å [IrO₆ octahedron, angles 85 to 95°]", "O": "2 Ir at 2.03 Å (78° apart) and 4 Ba (2 at 2.88 and 2 at 3.08 Å)"}, "shortest_distances_of_other_pairs_Å": {"Ba–Ir": 3.56}, "lowest_mixture_of_other_formulas": [{"formula": "Ba6Ir5O16", "space_group": "Cmce", "share_of_atoms": 0.9, "formation_energy_eV_per_atom": -1.919, "structure_is_by_analogy": true}, {"formula": "IrO2", "space_group": "P4_2/mnm", "share_of_atoms": 0.1, "formation_energy_eV_per_atom": -0.949, "structure_is_from": "the Materials Project"}], "energy_above_that_mixture_meV_per_atom": 7}, "measured": ["Measured on BaIrO3 (3C): Sommerfeld coefficient 1.37 mJ/(K²·mol of atoms) (low-temperature specific heat).", "Measured on BaIrO3 (9R, C2/m): density 8.84 g/cm³ (crystallographic density).", "Measured on BaIrO3 (5H, C2/m): density 9.08 g/cm³ (crystallographic density).", "Measured on BaIrO3 (9R, C2/m): optical gap 0.15 eV (single crystal, approximate, gap opening below the 180 K magnetic transition).", "Measured on BaIrO3 (Pm-3m): volume 13.79 Å³/atom (diffraction)."], "notes_on_the_results": {"notes": ["In a separate calculation of its elastic constants at 0 K, a strain lowered the structure's energy, so it came out mechanically unstable. These values are for it undistorted.", "Through its 12 O, Ba shares faces with 8 Ba and 6 Ir, and corners with 6 Ba and 6 Ir. Through its 6 O, Ir shares faces with 6 Ba and 2 Ir, and corners with 6 Ba.", "The crystal lies 11 meV per atom above another structure of this formula, one from our own calculations in space group Pnma. That structure has a formation energy of −1.826 eV per atom and 14.8 Å³ per atom, and is listed with 20 atoms in its primitive cell. On its own mesh of k-points, that structure's gap is zero in r²SCAN.", "Another structure of this formula, a measured one (COD 4124001) in space group C2/m, is level with the crystal, and its volume is about 4% smaller.", "The relaxed crystal is itself among the listed phases, one built by analogy with a form of BaCoO₃.", "No lower state came from starting with parallel or opposed spins. The first, coarse run had moments, which died in the relaxation."]}, "run_times": {"relaxation_and_ground_state": ["The learned potential PET-MAD, first guess at the structure, which DFT may not use (10 atoms): 14 s on 4 vCPUs (Intel Xeon).", "Our DFT code, r²SCAN single point, 9 runs: from 9 s (10 atoms, 252 k-points, light settings) to 34 s (20 atoms, 144 k-points, spin-polarised, light settings) on 4 vCPUs (AMD EPYC), summing to 2.4 min.", "Our DFT code, r²SCAN single point, 3 runs (20 atoms, spin-polarised, light settings): from 11 s (126 k-points) to 20 s (144 k-points) on 16 vCPUs, summing to 49 s.", "Our DFT code, r²SCAN relaxation, 3 runs (10 atoms): from 10 s (810 k-points, 4 steps) to 15 s (392 k-points, spin-polarised, 5 steps) on 16 vCPUs (AMD EPYC), summing to 38 s.", "Our DFT code, r²SCAN single point with band energies (10 atoms, 392 k-points, bands at 147 k-points): 9 s on 16 vCPUs (AMD EPYC).", "Our DFT code, r²SCAN single point with density of states (10 atoms, 150 k-points, 1,200-point k-mesh for the density of states): 18 s on 4 vCPUs (AMD EPYC).", "Our DFT code, r²SCAN+SOC single point with density of states (10 atoms, 150 k-points, 1,200-point k-mesh for the density of states): 17 s on 16 vCPUs (AMD EPYC).", "Together these used 42 vCPU-minutes."]}}